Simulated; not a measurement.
{"formula": "CsPbI3", "space_group": "Pnma", "property": "band gap under pressure", "method": {"name": "r²SCAN+rVV10, from cells of slightly less and more volume with the shape and atoms relaxed, at 0 K", "program": "dft", "known_error": "In our tests of r²SCAN on nine mostly stiff crystals without moments, the gap's dE/d ln V was on average 1.0 eV from the measured one and its dE/dP 7 meV per GPa, though a soft crystal's error per GPa can be many times that."}, "notes": ["The slopes leave out spin–orbit coupling, which can change them.", "The remaining notes are on the crystal's structure and ground state.", "Without spin–orbit coupling, the gap in r²SCAN+rVV10 of a halide of Tl or Pb is typically about 10% too narrow.", "With spin–orbit coupling a gap in r²SCAN+rVV10 is usually too narrow, so it needn't be nearer the real one than the gap without."], "caution": "Some of these results are doubtful; see the notes after them.", "values": {"gap_slope_with_pressure_meV_per_GPa": -24.2, "gap_slope_with_log_volume_eV": 0.39, "least_direct_gap_slope_with_log_volume_eV": 0.31, "hydrostatic_bulk_modulus_GPa": 15.9}, "structure": {"cell": {"a": 10.448, "b": 4.789, "c": 17.746}, "sites": [["Cs", "4c", 0.0836, 0.25, 0.1715], ["Pb", "4c", 0.3396, 0.25, 0.9391], ["I", "4c", 0.1999, 0.25, 0.7862], ["I", "4c", 0.3385, 0.25, 0.5022], ["I", "4c", 0.4669, 0.25, 0.1142]], "relaxed_in": "r²SCAN+rVV10", "starting_structure": "a measured one from the Crystallography Open Database"}, "measured": ["The measured bulk modulus is 14 ± 3 GPa, at room temperature, by high-pressure x-ray diffraction (Yuan et al., Phase Transitions, 2017).", "A bulk modulus that is fitted to volumes under pressure depends on how fast the fit lets it rise with pressure, and can be off by several per cent. At room temperature it also tends to lie below its value at 0 K."], "ground_state": {"method": "r²SCAN+rVV10", "program": "dft", "energy_above_hull_meV_per_atom": 0, "band_gap_eV": 2.82, "band_gap_with_spin_orbit_eV": 2.14, "magnetic_order": "none"}, "notes_on_the_results": {"notes": ["With 2% less and more volume (steps of 0.02 in ln V), and the shape and atoms relaxed, the pressure changes by +0.34 and −0.30 GPa, which is a bulk modulus of 15.9 GPa. Each 1% of volume changes a by 0.41%, b by 0.27% and c by 0.32%.", "The r²SCAN+rVV10 gap changes by −7 meV when squeezed and by +8 meV when stretched, so dE/d ln V is 0.39 eV and dE/dP is −24.2 meV per GPa.", "The least direct gap changes by −5 meV when squeezed and by +7 meV when stretched, so its dE/d ln V is 0.31 eV and its dE/dP is −19.7 meV per GPa.", "A slope of under 1 eV in the volume is within the method's error, so even its sign is unsure.", "The remaining notes are on the crystal's structure and ground state.", "Another structure of this formula, a measured one (COD 4127359) in space group Pnma too but with its atoms arranged differently, lies 26 meV per atom above the crystal.", "The ground state's band edges weren't searched for again with spin–orbit coupling, so its gap with that may be too wide."]}, "run_times": {"this_property": ["r²SCAN+rVV10 relaxation in a fixed cell, 8 runs (20 atoms, 48 k-points): from 17 s (3 steps) to 71 s (5 steps) on 16 vCPUs, summing to 4.8 min.", "r²SCAN+rVV10 single point with band energies, 3 runs (20 atoms, 12 k-points, bands at 51 k-points): 46 to 53 s each on 16 vCPUs (Intel Xeon), summing to 2.4 min.", "Together these used 1.9 vCPU-hours."]}}